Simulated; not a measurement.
{"formula": "Cu2InGaS4", "space_group": "I-4", "property": "Raman spectrum", "method": {"name": "harmonic modes at Γ, from force constants, Born charges and Raman tensors by perturbation theory in r²SCAN, with Placzek's formula for a powder's areas at 532 nm and 300 K, off resonance", "program": "The DFT code, with our own scripts for the modes, their symmetries and their areas", "known_error": "In our tests on 40 insulators, half of 110 measured Raman lines were met within 1.4%, and nine in ten within 7%; the line of largest area was the one that is measured strongest in 8 of 10 crystals (whose spectra we took from memory), and no efficiency was set against a measured one."}, "notes": ["Strongest means of largest area. Widths aren't calculated, and a narrow line may stand taller.", "Copper's filled 3d levels lie too high in r²SCAN, which often makes the gap far too narrow, so the electrons' response may be several times too large.", "Stability away from Γ wasn't calculated.", "The remaining notes are on the crystal's structure and ground state.", "r²SCAN puts Cu's and Ag's filled d levels too high, so such a compound's gap is typically 0.6 to 1.1 eV too narrow, and can close."], "caution": "Some of these results are doubtful; see the notes after them.", "structure": {"cell": {"a": 5.416, "c": 10.839}, "sites": [["Cu", "2a", 0, 0, 0], ["Cu", "2c", 0, 0.5, 0.25], ["In", "2b", 0, 0, 0.5], ["Ga", "2d", 0, 0.5, 0.75], ["S", "8g", 0.2342, 0.2363, 0.8685]], "relaxed_in": "r²SCAN", "starting_structure": "a calculated one from the Open Quantum Materials Database"}, "values": {"lines_allowed_by_symmetry": 15, "strongest_line_cm-1": 299, "strongest_line_percent_of_area": 68, "strongest_line_efficiency_1e-9_per_cm_per_sr": 14000, "total_efficiency_1e-9_per_cm_per_sr": 21000, "lines": [{"frequency_cm-1": 76, "symmetry": "E", "area_percent_of_strongest": 1, "kinetic_energy_and_motion": "Cu 66%, In 17%"}, {"frequency_cm-1": 88, "symmetry": "B", "area_percent_of_strongest": "<1", "kinetic_energy_and_motion": "Cu 50%, In 34%"}, {"frequency_cm-1": 100, "symmetry": "B", "area_percent_of_strongest": "<1", "kinetic_energy_and_motion": "Cu 70%, Ga 15%"}, {"frequency_cm-1": 101, "symmetry": "E", "area_percent_of_strongest": "<1", "kinetic_energy_and_motion": "Cu 35%, In 31%, Ga 23%"}, {"frequency_cm-1": 151, "symmetry": "E", "area_percent_of_strongest": 6, "kinetic_energy_and_motion": "Cu 55%, Ga 26%"}, {"frequency_cm-1": 176, "symmetry": "B", "area_percent_of_strongest": "<1", "kinetic_energy_and_motion": "Ga 37%, Cu 32%, In 22%"}, {"frequency_cm-1": 242, "symmetry": "B", "area_percent_of_strongest": 12, "kinetic_energy_and_motion": "S 75%, Cu 17%; stretches Cu–S"}, {"frequency_cm-1": 254, "symmetry": "E", "area_percent_of_strongest": 17, "kinetic_energy_and_motion": "S 78%; stretches Cu–S"}, {"frequency_cm-1": 286, "symmetry": "A", "area_percent_of_strongest": 2, "kinetic_energy_and_motion": "S 100%; stretches Cu–S"}, {"frequency_cm-1": 299, "symmetry": "A", "area_percent_of_strongest": 100, "kinetic_energy_and_motion": "S 100%"}, {"frequency_cm-1": 305, "symmetry": "E", "area_percent_of_strongest": "<1", "kinetic_energy_and_motion": "S 77%"}, {"frequency_cm-1": 335, "symmetry": "A", "area_percent_of_strongest": "<1", "kinetic_energy_and_motion": "S 100%"}, {"frequency_cm-1": 335, "symmetry": "E", "area_percent_of_strongest": 2, "kinetic_energy_and_motion": "S 81%, Ga 17%; stretches Ga–S"}, {"frequency_cm-1": 337, "symmetry": "B", "area_percent_of_strongest": 1, "kinetic_energy_and_motion": "S 80%, Ga 19%; stretches Ga–S"}, {"frequency_cm-1": 341, "symmetry": "B", "area_percent_of_strongest": 3, "kinetic_energy_and_motion": "S 89%"}], "optical_modes_by_where_symmetry_allows_them": {"Raman": "3A", "Raman and infrared": "6B + 6E"}, "mean_electronic_permittivity": 7.88}, "ground_state": {"method": "r²SCAN", "program": "dft", "energy_above_hull_meV_per_atom": 4, "magnetic_order": "none"}, "notes_on_the_results": {"notes": ["With a least direct gap of only 0.79 eV in r²SCAN, the Raman strengths are rough, and in our test a gap of 1.2 eV gave ZnO the wrong strongest line. They grow fast as a gap narrows, so any error in the gap shows in them, and a laser of 2.33 eV that is near the real gap, or above it, gives other strengths, by resonance.", "Polar modes are given at their transverse frequencies, with only the Raman area that is scattered within about 15 cm⁻¹ of those. Their longitudinal and oblique waves scatter at other frequencies, up to 365 cm⁻¹, and are left out of the lines, the total and the shares."]}, "run_times": {"this_property": ["r²SCAN DFPT Γ-point phonons, permittivity and Born charges with their ground state (8 atoms, 245 k-points, 245-point k-mesh for the density and further k-points of its own for the field's response): 67 s on 16 vCPUs (AMD EPYC).", "r²SCAN DFPT Raman tensors and χ⁽²⁾ with their ground state (8 atoms, 5×5×5 k-mesh, 10×10×10 k-mesh for the density and further k-points of its own for the field's response): 9.2 min on 16 vCPUs (AMD EPYC).", "Together these used 2.8 vCPU-hours."]}}